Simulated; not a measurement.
{"formula": "C12OBr10", "space_group": "P-1", "property": "relaxed structure and formation energy", "method": {"name": "r²SCAN+rVV10", "program": "dft", "known_error": "On crystals of molecules or chains in our tests, it missed measured formation enthalpies by 0.07 eV per atom and volumes by 3% on average. Its competing phases and elements may have used any of our builds. Put on one zero, their energies agreed within 0.13 meV per atom in nine of ten, but about one magnetic run in fifty ended in another state."}, "notes": ["The hull is built from a list of measured and predicted phases of these elements, in the same method. Most of those were relaxed by a learned potential and then loosely by DFT, which in a few left the potential's cell as it was.", "The cohesive energy is relative to free atoms, and not to free molecules.", "A label such as C1 counts that element's sites, in the structure's order.", "The formation energy is relative to graphite, O₂ molecules and solid Br₂.", "In a crystal of molecules, the gap in r²SCAN+rVV10 was typically 35 to 45% narrower than by G₀W₀ in our tests."], "values": {"formation_energy_eV_per_atom": 0.174, "energy_above_hull_meV_per_atom": 264, "cohesive_energy_eV_per_atom": 4.62, "band_gap_eV": 2.59, "gap_is_direct": false, "least_direct_gap_eV": 2.75, "density_g_per_cm3": 3.44, "volume_Å3_per_atom": 20.12, "magnetic_order": "none", "dimensions_of_bonding": 0, "is_polar": false, "nearest_neighbours_Å": {"C–O": 1.37, "C–C": 1.39, "C–Br": 1.87}, "neighbours": {"C1, C2, C4, C5, C6, C7, C9, C10, C11 and C12": "2 C at 1.39 to 1.40 Å (120 to 121° apart) and 1 Br at 1.87 to 1.88 Å", "C3 and C8": "1 O at 1.37 Å and 2 C at 1.39 to 1.40 Å", "O": "2 C at 1.37 Å (122° apart)", "Br1, Br2, Br3, Br4, Br5, Br6, Br7, Br8, Br9 and Br10": "1 C at 1.87 to 1.88 Å"}, "lowest_mixture_of_other_formulas": [{"formula": "C", "share_of_atoms": 0.5}, {"formula": "Br2", "share_of_atoms": 0.435}, {"formula": "CO2", "space_group": "Pa-3", "share_of_atoms": 0.065, "formation_energy_eV_per_atom": -1.384, "structure_is_from": "the Materials Project"}], "energy_above_that_mixture_meV_per_atom": 264}, "measured": ["Measured at 100 K: a = 8.307 Å, b = 8.955 Å, c = 14.347 Å, α = 80.41°, β = 84.44° and γ = 63.19° (Mrse et al., Acta Crystallographica C, 2000; COD 2011635). The relaxed volume is 1.5% smaller. In the measured cell, the relaxed fractional coordinates put every atom within 0.05 Å of its measured place.", "Measured: volume 20.41 Å³/atom (100 K, diffraction)."], "structure": {"cell": {"a": 8.23, "b": 8.922, "c": 14.31, "alpha": 80.16, "beta": 84.18, "gamma": 63.39}, "sites": [["C", "2i", 0.0063, 0.257, 0.3905], ["C", "2i", 0.0297, 0.6358, 0.1427], ["C", "2i", 0.0365, 0.3587, 0.182], ["C", "2i", 0.0415, 0.2069, 0.4874], ["C", "2i", 0.1125, 0.5891, 0.875], ["C", "2i", 0.1133, 0.4681, 0.1869], ["C", "2i", 0.1277, 0.3086, 0.9088], ["C", "2i", 0.1275, 0.1606, 0.3242], ["C", "2i", 0.1903, 0.0552, 0.5185], ["C", "2i", 0.1968, 0.4223, 0.9191], ["C", "2i", 0.2769, 0.0092, 0.3555], ["C", "2i", 0.3077, 0.9553, 0.4522], ["O", "2i", 0.105, 0.1967, 0.2282], ["Br", "2i", 0.1118, 0.6555, 0.4233], ["Br", "2i", 0.128, 0.7846, 0.1543], ["Br", "2i", 0.2002, 0.7478, 0.8826], ["Br", "2i", 0.2093, 0.5509, 0.6479], ["Br", "2i", 0.232, 0.9855, 0.649], ["Br", "2i", 0.2476, 0.0818, 0.9656], ["Br", "2i", 0.3298, 0.3844, 0.2531], ["Br", "2i", 0.4076, 0.3517, 0.9878], ["Br", "2i", 0.4328, 0.8843, 0.2624], ["Br", "2i", 0.4914, 0.2485, 0.5073]], "relaxed_in": "r²SCAN+rVV10", "before_relaxation": {"source": "a measured one from the Crystallography Open Database", "space_group": "P-1", "cell": {"a": 8.307, "b": 8.955, "c": 14.347, "alpha": 80.41, "beta": 84.44, "gamma": 63.19}, "sites": [["C", "2i", 0.0107, 0.2549, 0.3903], ["C", "2i", 0.0291, 0.6359, 0.1421], ["C", "2i", 0.0365, 0.3582, 0.1819], ["C", "2i", 0.0459, 0.2046, 0.4863], ["C", "2i", 0.1122, 0.59, 0.8735], ["C", "2i", 0.1144, 0.4674, 0.1866], ["C", "2i", 0.1286, 0.309, 0.9081], ["C", "2i", 0.1314, 0.1582, 0.3241], ["C", "2i", 0.1958, 0.0521, 0.5165], ["C", "2i", 0.1972, 0.4243, 0.9182], ["C", "2i", 0.2796, 0.0073, 0.3543], ["C", "2i", 0.31, 0.9537, 0.4506], ["O", "2i", 0.1085, 0.1938, 0.2266], ["Br", "2i", 0.1087, 0.6598, 0.424], ["Br", "2i", 0.1265, 0.7834, 0.1534], ["Br", "2i", 0.2011, 0.7466, 0.8806], ["Br", "2i", 0.2063, 0.5532, 0.647], ["Br", "2i", 0.2354, 0.9834, 0.6476], ["Br", "2i", 0.2461, 0.0841, 0.9662], ["Br", "2i", 0.3285, 0.3845, 0.2527], ["Br", "2i", 0.4069, 0.3525, 0.9863], ["Br", "2i", 0.4338, 0.8827, 0.2619], ["Br", "2i", 0.4901, 0.25, 0.5087]]}}, "notes_on_the_results": {"notes": ["DFT reaches this structure both by itself and after a learned potential has taken the relaxation's first steps. No distortion of lower symmetry was looked for, except any that an order of spins or orbitals brings, so the crystal may be unstable against one.", "The strongest bonds, judged by their lengths, form separate C₁₂OBr₁₀ groups, and the shortest contact between those is Br–Br at 3.47 Å.", "No moments survive from a start with parallel spins.", "The band gap is indirect, from the zone-boundary point k = (0.5, 0, 0.5) to Γ. The least direct gap lies at Γ. Here k is in the reciprocal axes of the conventional cell."]}, "run_times": {"relaxation_and_ground_state": ["The learned potential PET-MAD, first guess at the structure, which DFT may not use (46 atoms): 29 s on 4 vCPUs (AMD EPYC).", "r²SCAN+rVV10 single point, 2 runs (46 atoms, 12 k-points, spin-polarised): 13 to 15 s each on 16 vCPUs (AMD EPYC).", "r²SCAN+rVV10 relaxation, 3 runs (46 atoms): from 22 s (12 k-points, 8 steps) to 25 s (60 k-points, 2 steps) on 16 vCPUs, summing to 69 s.", "r²SCAN+rVV10 single point with band energies, 4 runs (46 atoms, 12 k-points): from 11 s (bands at 15 k-points) to 58 s (bands at 95 k-points) on 16 vCPUs, summing to 2.4 min.", "Together these used 66 vCPU-minutes."]}}